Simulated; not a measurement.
{"formula": "La2Pt6P", "space_group": "C2/m", "property": "orbital make-up of the electronic states", "method": {"name": "r²SCAN, with Löwdin's projections of the states", "program": "our DFT code", "known_error": "In our tests on 61 crystals, our DFT code and VASP agreed within 0.05 eV on a centre and 1 point on a share nine times in ten, but another choice of orbitals often changes a share by 10 to 60% of itself, and typically moves a centre by 0.1 eV, or by 0.3 for an early metal's d and 0.7 for a metal's p."}, "notes": ["Our DFT code projects the states on free atoms' orbitals, made orthogonal by Löwdin's method, and our own script averages over energy, so counts and shares are approximate.", "A shell's centre is the mean energy of the middle 80% of its filled states, over all its element's atoms, and its marks are the means around their 10% and 90% points. Its count includes its share of the bonds, so a formally empty shell has one too.", "Energies are from the Fermi level, and states are counted down to −12 eV, or −17 for La 5d and P 3p. A shell may have gaps between its marks, so its centre is a mean and needn't be a level. Weight in a distant band can pull a mark far out, and the centre too.", "Densities of states are of both spins, and are converged to about 5%, except beside narrow peaks and in dips. Those at the Fermi level are averaged over about 0.1 eV, so beside a steep edge they take in its tail.", "The rest of the states lies in shells that aren't named, such as most elements' outer s, or in no orbital, as between the atoms. Most metals' empty p shells aren't projected on, so their neighbours' counts and shares take in part of that weight.", "The d shell of La is wide enough to take in part of the neighbours' states, so its weight in the filled states and at the Fermi level can be too high.", "The f shell of La is empty in the free atom, so its count is mixed in from other states, and its weight in the filled states and at the Fermi level depends much on the projection.", "These states are calculated without spin–orbit coupling, which would split Pt 5d."], "values": {"filled_shells": {"La 5d": {"electrons_per_atom": 2.1, "centre_eV": -3.64, "lower_mark_eV": -6.8, "upper_mark_eV": -1.0}, "La 4f": {"electrons_per_atom": 0.2, "centre_eV": -2.8, "lower_mark_eV": -5.1, "upper_mark_eV": -0.8}, "Pt 5d": {"electrons_per_atom": 8.9, "centre_eV": -3.53, "lower_mark_eV": -5.6, "upper_mark_eV": -1.6}, "P 3p": {"electrons_per_atom": 3.4, "centre_eV": -5.46, "lower_mark_eV": -7.8, "upper_mark_eV": -1.2}}, "states_at_the_fermi_level_per_eV_per_atom": 0.32, "mean_states_per_eV_per_atom_in_ranges_from_the_fermi_level": {"−1.5 to 0 eV": 0.43, "−0.3 to 0 eV": 0.34, "0 to 0.3 eV": 0.39, "0 to 1.5 eV": 0.45}, "shares_at_the_fermi_level_percent": {"Pt 5d": 46, "La 5d": 16, "P 3p": 12, "La 4f": 2, "the rest": 24}, "states_at_the_fermi_level_per_eV_per_atom_of_its_element": {"La 5d": 0.23, "La 4f": 0.033, "Pt 5d": 0.22, "P 3p": 0.34}}, "structure": {"cell": {"a": 9.88, "b": 5.698, "c": 6.156, "beta": 104.18}, "sites": [["La", "4i", 0.3633, 0, 0.1577], ["Pt", "4i", 0.1193, 0, 0.703], ["Pt", "8j", 0.1384, 0.2495, 0.3078], ["P", "2a", 0, 0, 0]], "relaxed_in": "r²SCAN", "starting_structure": "a calculated one from the Alexandria database"}, "ground_state": {"method": "r²SCAN", "program": "our DFT code", "energy_above_hull_meV_per_atom": 113, "magnetic_order": "none"}, "notes_on_the_results": {"notes": ["Within 1.5 eV of the Fermi level the density of states, per eV and atom and averaged over about 0.1 eV, is highest (0.97) at the lower end of that range. Within 1.5 eV of the Fermi level it is lowest (0.32) at the Fermi level."]}, "run_times": {"this_property": ["Our DFT code, r²SCAN single point with density of states (9 atoms, 384 k-points, 2,156-point k-mesh for the density of states): 53 s on 16 vCPUs (Intel Xeon)."]}}